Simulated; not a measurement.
{"formula": "ScMgRu", "space_group": "Cmcm", "property": "plasma frequency and Fermi velocity", "method": {"name": "r²SCAN", "program": "The DFT code and BoltzTraP2 26.3.1", "known_error": "In our tests on 28 metals, its plasma frequencies missed the measured ones by 13% in the median and were mostly too high, most of all in the magnets Fe and FeSn, at 1.7 and 2.6 times the measured."}, "notes": ["BoltzTraP2 interpolated the bands from 330 irreducible k-points. The sums over the Fermi surface are at 300 K, without spin–orbit coupling. The plasma frequency is Drude's, unscreened. All electrons are taken to have one mean free path λ, which isn't calculated. Correlations that make electrons heavier are left out."], "values": {"plasma_frequency_eV": 4.28, "rms_fermi_velocity_1e5_m_per_s": 5.25, "resistivity_times_mean_free_path_1e-16_ohm_m2": 15.0, "lowest_plasma_frequency_eV": 3.66, "highest_plasma_frequency_eV": 4.82, "resistivity_times_mean_free_path_along_best_axis_1e-16_ohm_m2": 12.3, "resistivity_times_mean_free_path_along_worst_axis_1e-16_ohm_m2": 18.4}, "structure": {"cell": {"a": 3.297, "b": 14.198, "c": 4.523}, "sites": [["Sc", "4c", 0, 0.0732, 0.25], ["Mg", "4c", 0, 0.7672, 0.25], ["Ru", "4c", 0, 0.4175, 0.25]], "relaxed_in": "r²SCAN", "starting_structure": "a calculated one from the Alexandria database"}, "ground_state": {"method": "r²SCAN", "program": "dft", "energy_above_hull_meV_per_atom": 36, "magnetic_order": "none"}, "notes_on_the_results": {"notes": ["The plasma frequency is 4.82 eV along b, 4.28 along c and 3.66 along a, with a root mean square of 4.28. On their own k-mesh, these sums have 0.45 states per eV and atom at the Fermi level.", "The resistivity times λ is 12.3 × 10⁻¹⁶ Ω m² along b, 15.4 along c and 18.4 along a, with a harmonic mean of 15.0."]}, "run_times": {"this_property": ["r²SCAN single point with band energies (6 atoms, 450 k-points, bands at 144 k-points): 12 s on 4 vCPUs (AMD EPYC).", "r²SCAN single point with band energies, 2 runs (6 atoms, 450 k-points): 6 s (bands at 320 k-points) and 8 s (bands at 330 k-points) on 16 vCPUs (AMD EPYC).", "BoltzTraP2, band interpolation and Boltzmann transport, 2 runs (6 atoms, 4 bands): 5 s (144 irreducible k-points) and 6 s (330 irreducible k-points) on 4 vCPUs (AMD EPYC).", "Together these used 5.3 vCPU-minutes."]}}